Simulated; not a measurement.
{"pair": "Tc–Sn", "atomic_numbers": [43, 50], "series": ["Short-range repulsion between Tc and another atom", "Short-range repulsion between Sn and another atom"], "about": "The energy of two neutral atoms as they're pushed together, over that of the separate atoms in the same method. It sets how an ion scatters and slows in plasma etching, sputtering and implantation. Each value is that of the lowest electronic state found with the nuclei at rest. A real collision can be too fast to stay in that state, and can eject electrons, and in a solid the neighbours change the last few eV.", "method": "All-electron calculations in PySCF, spin-unrestricted, with scalar relativity (spin-free X2C), Gaussian nuclei, density fitting and no spin–orbit coupling. The basis is Dyall's uncontracted all-electron triple-zeta one, to which we added even-tempered diffuse functions, and d and f functions in its gaps. It has no counterpoise correction. Of the functionals, r²SCAN is the main one, and only ωB97M-V has a term for dispersion.", "search": "At each distance r²SCAN searched the spins and the numbers of filled σ, π, δ and φ orbitals, in the like double-zeta basis, with real orbitals and the symmetry C2v. It moved one electron at a time, tried the neighbouring distances' configurations and orbitals, and tried opposite spins on the two atoms. The other methods ranked up to twelve of its configurations within 2 eV of its lowest, in that basis. Its own lowest few and each of theirs were then run in the triple-zeta basis, where each method gives its lowest. They all start from r²SCAN's orbitals, so they can miss a state that it puts higher or lacks, as where Hartree–Fock would part the two spins further, or slide into another of the same symmetry. No solution's stability was tested, so one may be a saddle point, and too high. For each free atom, up to eight within 2 eV were run in every method. A d-block atom was also run from every high-spin filling of its s and d orbitals, and of their hybrids. Under about 100 eV, Hartree–Fock then made a like search of its own for the pair, and gives the lower of its two results. MP2 and CCSD(T) weren't run on that search's states. Since r²SCAN doesn't keep Tc's d⁵s², every method, with MP2 and CCSD(T), was also run under about 15 eV from the free atoms' Hartree–Fock orbitals, with Tc in that state and any spins opposed, and gives its lowest result.", "correlated_methods": "CCSD(T) is unrestricted MP2 in the triple-zeta basis, plus the difference between CCSD(T) and MP2 in the double-zeta one, without its highest empty orbitals. For the pair it's the lowest over the configurations that are lowest in r²SCAN, ωB97M-V or MP2. A run with an amplitude over 0.6 has broken down, and isn't counted, for the pair or for an atom. CCSD(T) also needs the same Hartree–Fock determinant in both bases. So under 100 eV it isn't given where a jump in the difference between their MP2 correlation energies suggests otherwise, as at about 0.2% of points. MP2 and CCSD(T) correlate the outer 27 of the 93 electrons, and are given only at distances where a gap still lies between those and the rest. In MP2 tests of four heavy pairs that freeze shallow shells, that raised the repulsion by up to 4% at 20 to 110 eV, and by up to 16% at a few eV.", "formulas": "ZBL, Kr–C and Molière aren't calculations of this pair. They're the general screened Coulomb formulas that simulators of sputtering and implantation use, with the last two on Firsov's screening length, as in SDTrimSP's manual (Mutzke et al., report IPP 2019-02).", "numerical_checks": "A sample of 89 pairs was searched again, about twice as widely. Atoms with open d shells are the hardest to search, and there is one such atom in 39 of those pairs, and two in 14. Of the sample's 1845 distances, the second search was over 0.05 eV lower at 5 (at worst by 0.08 eV, for Mg–La at 2.2 Å, or 4% of its energy of 2.11 eV), and the first at 4 (at worst by 0.12 eV, for Br–Zr at 2 Å, or 7.1% of its energy of -1.67 eV). At 24 test geometries of 12 pairs, a much finer grid, exact integrals on the same density, and dropping fewer nearly dependent functions each moved r²SCAN's repulsion by at most 0.004 eV, and at most 0.7%.", "lab_check": "This sort of pair hasn't been checked against measurements, which we have only for pairs of noble gases. Pairs of noble gases missed our check against 26 curves of 14 pairs, which were fitted to the scattering of fast beams between 1954 and 1974, and mostly come from one review (Leonas, Sov. Phys. Usp. 15, 266 (1973)). At the middles of those curves, from 0.4 to 78 eV, r²SCAN's closest approach is off by a mean 5.4% (the mark was 5%, the signed mean is +3.7% and the worst 13%), CCSD(T)'s by 5.4% and the ZBL formula's by 9.7%. In its changes between pairs, of a mean 0.61 Å, r²SCAN is off by 21% (the mark was a third), with the right sign in 219 of the 222 over 0.1 Å.", "doubts": ["Some of these results are doubtful; see the notes after them."], "free_atoms_in_r²SCAN": {"Tc": {"spin": 5, "highest_filled_level_eV": -3.62}, "Sn": {"spin": 2, "highest_filled_level_eV": -4.41}}, "energies_eV": [{"distance_Å": 0.35, "r²SCAN": 8438.1, "LDA": 8413.2, "PBE0": 8432.4, "ωB97M-V": 8437.7, "Hartree–Fock": 8455.2, "ZBL": 8488.7, "Kr–C": 7949.5, "Molière": 8911.1}, {"distance_Å": 0.4, "r²SCAN": 5789.8, "LDA": 5768.3, "PBE0": 5785.3, "ωB97M-V": 5789.2, "Hartree–Fock": 5804.5, "ZBL": 5868.0, "Kr–C": 5466.2, "Molière": 6405.5}, {"distance_Å": 0.45, "r²SCAN": 4152.1, "LDA": 4134.1, "PBE0": 4149.0, "ωB97M-V": 4152.2, "Hartree–Fock": 4166.5, "ZBL": 4170.3, "Kr–C": 3858.3, "Molière": 4704.7}, {"distance_Å": 0.5, "r²SCAN": 3080.4, "LDA": 3066.9, "PBE0": 3078.2, "ωB97M-V": 3081.2, "Hartree–Fock": 3092.2, "ZBL": 3031.3, "Kr–C": 2783.1, "Molière": 3510.6}, {"distance_Å": 0.6, "r²SCAN": 1766.8, "LDA": 1755.0, "PBE0": 1764.9, "ωB97M-V": 1767.2, "Hartree–Fock": 1779.2, "ZBL": 1687.7, "Kr–C": 1525.4, "Molière": 2021.4}, {"distance_Å": 0.7, "r²SCAN": 1018.9, "LDA": 1009.8, "PBE0": 1017.3, "ωB97M-V": 1019.3, "Hartree–Fock": 1028.5, "ZBL": 990.4, "Kr–C": 881.6, "Molière": 1200.6}, {"distance_Å": 0.8, "r²SCAN": 599.5, "LDA": 592.7, "PBE0": 598.3, "ωB97M-V": 599.8, "Hartree–Fock": 606.7, "ZBL": 604.4, "Kr–C": 529.6, "Molière": 728.7}, {"distance_Å": 0.9, "r²SCAN": 370.6, "LDA": 365.2, "PBE0": 369.8, "ωB97M-V": 370.9, "Hartree–Fock": 376.8, "ZBL": 380.4, "Kr–C": 327.2, "Molière": 449.4}, {"distance_Å": 1.0, "r²SCAN": 238.9, "LDA": 234.2, "PBE0": 238.2, "ωB97M-V": 239.1, "Hartree–Fock": 245.0, "MP2": 238.6, "CCSD(T)": 240.1, "ZBL": 245.6, "Kr–C": 206.5, "Molière": 280.7}, {"distance_Å": 1.1, "r²SCAN": 157.1, "LDA": 152.8, "PBE0": 156.6, "ωB97M-V": 157.3, "Hartree–Fock": 163.7, "MP2": 156.7, "CCSD(T)": 158.3, "ZBL": 162.2, "Kr–C": 132.4, "Molière": 177.1}, {"distance_Å": 1.2, "r²SCAN": 103.8, "LDA": 99.79, "PBE0": 103.5, "ωB97M-V": 104.0, "Hartree–Fock": 110.6, "MP2": 103.4, "CCSD(T)": 104.9, "ZBL": 109.2, "Kr–C": 85.88, "Molière": 112.6}, {"distance_Å": 1.3, "r²SCAN": 68.62, "LDA": 64.91, "PBE0": 68.41, "ωB97M-V": 68.82, "Hartree–Fock": 75.38, "MP2": 68.11, "CCSD(T)": 69.5, "ZBL": 74.93, "Kr–C": 56.25, "Molière": 72.15}, {"distance_Å": 1.4, "r²SCAN": 45.33, "LDA": 41.96, "PBE0": 45.22, "ωB97M-V": 45.5, "Hartree–Fock": 51.91, "MP2": 44.64, "CCSD(T)": 46.04, "ZBL": 52.25, "Kr–C": 37.12, "Molière": 46.49}, {"distance_Å": 1.5, "r²SCAN": 29.57, "LDA": 26.91, "PBE0": 29.7, "ωB97M-V": 30.07, "Hartree–Fock": 35.0, "MP2": 29.75, "CCSD(T)": 30.44, "ZBL": 36.99, "Kr–C": 24.65, "Molière": 30.11}, {"distance_Å": 1.6, "r²SCAN": 18.58, "LDA": 16.38, "PBE0": 18.75, "ωB97M-V": 19.19, "Hartree–Fock": 23.64, "MP2": 18.96, "CCSD(T)": 19.45, "ZBL": 26.54, "Kr–C": 16.45, "Molière": 19.59}, {"distance_Å": 1.8, "r²SCAN": 6.227, "LDA": 4.097, "PBE0": 6.272, "ωB97M-V": 6.575, "Hartree–Fock": 10.68, "MP2": 6.461, "CCSD(T)": 6.846, "ZBL": 14.17, "Kr–C": 7.419, "Molière": 8.386}, {"distance_Å": 2.0, "r²SCAN": 0.338, "LDA": -1.391, "PBE0": 0.557, "ωB97M-V": 1.07, "Hartree–Fock": 4.345, "MP2": 0.999, "CCSD(T)": 1.141, "ZBL": 7.863, "Kr–C": 3.391, "Molière": 3.635}, {"distance_Å": 2.2, "r²SCAN": -2.059, "LDA": -3.524, "PBE0": -1.801, "ωB97M-V": -1.168, "Hartree–Fock": 1.19, "MP2": -0.752, "CCSD(T)": -1.252, "ZBL": 4.498, "Kr–C": 1.566, "Molière": 1.591}, {"distance_Å": 2.4, "r²SCAN": -2.854, "LDA": -4.077, "PBE0": -2.592, "ωB97M-V": -1.923, "Hartree–Fock": -0.293, "MP2": -1.521, "CCSD(T)": -2.022, "ZBL": 2.634, "Kr–C": 0.729, "Molière": 0.702}], "closest_approach": {"about": "The turning point of a head-on collision with that energy in the centre-of-mass frame, by interpolating each method's energies.", "values": [{"energy_eV": 1, "distance_Å": {"r²SCAN": 1.966, "LDA": 1.891, "PBE0": 1.976, "ωB97M-V": 2.004, "Hartree–Fock": 2.217, "MP2": 2.0, "CCSD(T)": 2.008, "ZBL": 2.778, "Kr–C": 2.317, "Molière": 2.313}, "formulas'_errors_in_%_of_r²SCAN's_distance": {"ZBL": 41.3, "Kr–C": 17.9, "Molière": 17.7}, "of_the_methods_but_Hartree–Fock": {"spread_in_%_of_r²SCAN's_distance": 6.0, "against_ZBL": "all stop the atoms closer together"}}, {"energy_eV": 3, "distance_Å": {"r²SCAN": 1.889, "LDA": 1.829, "PBE0": 1.893, "ωB97M-V": 1.908, "Hartree–Fock": 2.07, "MP2": 1.901, "CCSD(T)": 1.914, "ZBL": 2.351, "Kr–C": 2.032, "Molière": 2.046}, "formulas'_errors_in_%_of_r²SCAN's_distance": {"ZBL": 24.5, "Kr–C": 7.6, "Molière": 8.3}, "of_the_methods_but_Hartree–Fock": {"spread_in_%_of_r²SCAN's_distance": 4.5, "against_ZBL": "all stop the atoms closer together"}}, {"energy_eV": 10, "distance_Å": {"r²SCAN": 1.721, "LDA": 1.684, "PBE0": 1.722, "ωB97M-V": 1.728, "Hartree–Fock": 1.816, "MP2": 1.725, "CCSD(T)": 1.733, "ZBL": 1.917, "Kr–C": 1.725, "Molière": 1.758}, "formulas'_errors_in_%_of_r²SCAN's_distance": {"ZBL": 11.4, "Kr–C": 0.2, "Molière": 2.1}, "of_the_methods_but_Hartree–Fock": {"spread_in_%_of_r²SCAN's_distance": 2.8, "against_ZBL": "all stop the atoms closer together"}}, {"energy_eV": 30, "distance_Å": {"r²SCAN": 1.497, "LDA": 1.476, "PBE0": 1.498, "ωB97M-V": 1.501, "Hartree–Fock": 1.539, "MP2": 1.498, "CCSD(T)": 1.503, "ZBL": 1.563, "Kr–C": 1.452, "Molière": 1.501}, "formulas'_errors_in_%_of_r²SCAN's_distance": {"ZBL": 4.4, "Kr–C": -3.0, "Molière": 0.3}, "of_the_methods_but_Hartree–Fock": {"spread_in_%_of_r²SCAN's_distance": 1.8, "against_ZBL": "all stop the atoms closer together"}}, {"energy_eV": 100, "distance_Å": {"r²SCAN": 1.209, "LDA": 1.199, "PBE0": 1.208, "ωB97M-V": 1.21, "Hartree–Fock": 1.226, "MP2": 1.208, "CCSD(T)": 1.212, "ZBL": 1.223, "Kr–C": 1.165, "Molière": 1.227}, "formulas'_errors_in_%_of_r²SCAN's_distance": {"ZBL": 1.2, "Kr–C": -3.7, "Molière": 1.4}, "of_the_methods_but_Hartree–Fock": {"spread_in_%_of_r²SCAN's_distance": 1.0, "against_ZBL": "all stop the atoms closer together"}}, {"energy_eV": 300, "distance_Å": {"r²SCAN": 0.947, "LDA": 0.943, "PBE0": 0.947, "ωB97M-V": 0.947, "Hartree–Fock": 0.952, "ZBL": 0.954, "Kr–C": 0.919, "Molière": 0.986}, "formulas'_errors_in_%_of_r²SCAN's_distance": {"ZBL": 0.7, "Kr–C": -3.0, "Molière": 4.1}, "of_the_methods_but_Hartree–Fock": {"spread_in_%_of_r²SCAN's_distance": 0.4, "against_ZBL": "all stop the atoms closer together"}}, {"energy_eV": 1000, "distance_Å": {"r²SCAN": 0.703, "LDA": 0.702, "PBE0": 0.703, "ωB97M-V": 0.704, "Hartree–Fock": 0.705, "ZBL": 0.698, "Kr–C": 0.676, "Molière": 0.736}, "formulas'_errors_in_%_of_r²SCAN's_distance": {"ZBL": -0.8, "Kr–C": -3.9, "Molière": 4.6}, "of_the_methods_but_Hartree–Fock": {"spread_in_%_of_r²SCAN's_distance": 0.2, "against_ZBL": "all stop the atoms farther apart"}}, {"energy_eV": 3000, "distance_Å": {"r²SCAN": 0.505, "LDA": 0.504, "PBE0": 0.504, "ωB97M-V": 0.505, "Hartree–Fock": 0.505, "ZBL": 0.502, "Kr–C": 0.4882, "Molière": 0.528}, "formulas'_errors_in_%_of_r²SCAN's_distance": {"ZBL": -0.6, "Kr–C": -3.2, "Molière": 4.6}, "of_the_methods_but_Hartree–Fock": {"spread_in_%_of_r²SCAN's_distance": 0.2, "against_ZBL": "all stop the atoms farther apart"}}]}, "momentum_transfer_cross_section": {"about": "The classical scattering integral of 1 − cos θ over the impact area, at that energy in the centre-of-mass frame, by our own quadrature. A calculated curve counts only where it's positive, so the pair's attraction is left out. The nuclear stopping is the energy that the moving atom loses to one at rest, integrated over the impact area, and so is that area times half its loss in a head-on collision. It's for the elements' mean masses, and leaves out electronic stopping.", "values": [{"energy_eV": 100, "area_Å²": {"r²SCAN": 5.31, "LDA": 5.21, "PBE0": 5.3, "ωB97M-V": 5.31, "Hartree–Fock": 5.49, "MP2": 5.29, "CCSD(T)": 5.33, "ZBL": 5.44, "Kr–C": 4.87, "Molière": 5.33}, "formulas'_errors_in_%_of_r²SCAN's_area": {"ZBL": 2.4, "Kr–C": -8.3, "Molière": 0.4}, "nuclear_stopping": {"Tc on Sn": {"energy_in_the_laboratory_eV": 182, "eV_Å²": {"r²SCAN": 480.0, "ZBL": 491.0}}, "Sn on Tc": {"energy_in_the_laboratory_eV": 221, "eV_Å²": {"r²SCAN": 582.0, "ZBL": 596.0}}}}, {"energy_eV": 300, "area_Å²": {"r²SCAN": 3.36, "LDA": 3.33, "PBE0": 3.36, "ωB97M-V": 3.36, "Hartree–Fock": 3.4, "ZBL": 3.37, "Kr–C": 3.12, "Molière": 3.54}, "formulas'_errors_in_%_of_r²SCAN's_area": {"ZBL": 0.4, "Kr–C": -7.3, "Molière": 5.3}, "nuclear_stopping": {"Tc on Sn": {"energy_in_the_laboratory_eV": 547, "eV_Å²": {"r²SCAN": 912.0, "ZBL": 915.0}}, "Sn on Tc": {"energy_in_the_laboratory_eV": 664, "eV_Å²": {"r²SCAN": 1110.0, "ZBL": 1110.0}}}}, {"energy_eV": 1000, "area_Å²": {"r²SCAN": 1.88, "LDA": 1.87, "PBE0": 1.87, "ωB97M-V": 1.88, "Hartree–Fock": 1.88, "ZBL": 1.87, "Kr–C": 1.75, "Molière": 2.06}, "formulas'_errors_in_%_of_r²SCAN's_area": {"ZBL": -0.3, "Kr–C": -6.6, "Molière": 9.9}, "nuclear_stopping": {"Tc on Sn": {"energy_in_the_laboratory_eV": 1825, "eV_Å²": {"r²SCAN": 1700.0, "ZBL": 1690.0}}, "Sn on Tc": {"energy_in_the_laboratory_eV": 2212, "eV_Å²": {"r²SCAN": 2060.0, "ZBL": 2050.0}}}}, {"energy_eV": 3000, "area_Å²": {"r²SCAN": 1.03, "LDA": 1.02, "PBE0": 1.03, "ωB97M-V": 1.03, "Hartree–Fock": 1.03, "ZBL": 1.0, "Kr–C": 0.949, "Molière": 1.12}, "formulas'_errors_in_%_of_r²SCAN's_area": {"ZBL": -2.3, "Kr–C": -7.7, "Molière": 9.3}, "nuclear_stopping": {"Tc on Sn": {"energy_in_the_laboratory_eV": 5474, "eV_Å²": {"r²SCAN": 2790.0, "ZBL": 2730.0}}, "Sn on Tc": {"energy_in_the_laboratory_eV": 6637, "eV_Å²": {"r²SCAN": 3380.0, "ZBL": 3300.0}}}}]}, "electronic_states": {"about": "In r²SCAN. The screening is the energy as a share of the bare nuclei's repulsion. The spin is the excess of electrons with one spin over those with the other, or 2S. Where S² is well over S(S + 1), the determinant mixes several spin states, and its spin needn't be the true ground state's. Other methods' spins are given where their lowest configuration's differs. A dipole is positive if the second atom's end is. The next configuration's energy is over the lowest's, and is given only where one that was run lies within 1 eV. It has to differ in its numbers of σ, π, δ or φ electrons, or of doubly filled orbitals.", "values": [{"distance_Å": 0.35, "screening": 0.0954, "electrons": "36 σ, 38 π, 15 δ, 4 φ", "spin": 3, "S²": 3.77, "highest_filled_level_eV": -5.12, "dipole_D": -0.52, "next_configuration_eV": 0.24, "starts_tried": 16}, {"distance_Å": 0.4, "screening": 0.0748, "electrons": "36 σ, 37 π, 16 δ, 4 φ", "spin": 1, "S²": 0.78, "highest_filled_level_eV": -4.07, "dipole_D": -1.54, "spin_in_other_methods": {"Hartree–Fock": 3}, "next_configuration_eV": 0.07, "starts_tried": 23}, {"distance_Å": 0.45, "screening": 0.0604, "electrons": "36 σ, 37 π, 16 δ, 4 φ", "spin": 1, "S²": 1.46, "highest_filled_level_eV": -4.17, "dipole_D": -2.6, "spin_in_other_methods": {"Hartree–Fock": 3}, "next_configuration_eV": 0.05, "starts_tried": 26}, {"distance_Å": 0.5, "screening": 0.0497, "electrons": "36 σ, 38 π, 17 δ, 2 φ", "spin": 7, "S²": 15.77, "highest_filled_level_eV": -5.32, "dipole_D": -3.76, "next_configuration_eV": 0.4, "starts_tried": 22}, {"distance_Å": 0.6, "screening": 0.0342, "electrons": "37 σ, 40 π, 16 δ", "spin": 1, "S²": 0.75, "highest_filled_level_eV": -4.31, "dipole_D": -0.97, "starts_tried": 12}, {"distance_Å": 0.7, "screening": 0.023, "electrons": "37 σ, 40 π, 16 δ", "spin": 1, "S²": 0.75, "highest_filled_level_eV": -4.48, "dipole_D": -0.86, "starts_tried": 9}, {"distance_Å": 0.8, "screening": 0.0155, "electrons": "37 σ, 40 π, 16 δ", "spin": 1, "S²": 0.75, "highest_filled_level_eV": -4.72, "dipole_D": -1.11, "starts_tried": 7}, {"distance_Å": 0.9, "screening": 0.0108, "electrons": "37 σ, 40 π, 16 δ", "spin": 1, "S²": 0.75, "highest_filled_level_eV": -4.89, "dipole_D": -1.49, "starts_tried": 7}, {"distance_Å": 1.0, "screening": 0.00772, "electrons": "37 σ, 40 π, 16 δ", "spin": 1, "S²": 0.75, "highest_filled_level_eV": -4.77, "dipole_D": -1.59, "starts_tried": 11}, {"distance_Å": 1.1, "screening": 0.00558, "electrons": "37 σ, 40 π, 16 δ", "spin": 1, "S²": 0.76, "highest_filled_level_eV": -4.46, "dipole_D": -1.1, "next_configuration_eV": 0.92, "starts_tried": 13}, {"distance_Å": 1.2, "screening": 0.00403, "electrons": "37 σ, 40 π, 16 δ", "spin": 1, "S²": 0.76, "highest_filled_level_eV": -4.25, "dipole_D": -0.67, "next_configuration_eV": 0.89, "starts_tried": 31}, {"distance_Å": 1.3, "screening": 0.00288, "electrons": "37 σ, 40 π, 16 δ", "spin": 1, "S²": 0.76, "highest_filled_level_eV": -4.15, "dipole_D": -0.68, "starts_tried": 32}, {"distance_Å": 1.4, "screening": 0.00205, "electrons": "37 σ, 40 π, 16 δ", "spin": 1, "S²": 0.75, "highest_filled_level_eV": -3.9, "dipole_D": -0.95, "spin_in_other_methods": {"Hartree–Fock": 3}, "next_configuration_eV": 0.85, "starts_tried": 30}, {"distance_Å": 1.5, "screening": 0.00143, "electrons": "38 σ, 40 π, 15 δ", "spin": 3, "S²": 3.78, "highest_filled_level_eV": -3.88, "dipole_D": 0.56, "spin_in_other_methods": {"LDA": 1, "ωB97M-V": 1, "MP2": 1, "CCSD(T)": 1}, "next_configuration_eV": 0.12, "starts_tried": 35}, {"distance_Å": 1.6, "screening": 0.00096, "electrons": "38 σ, 40 π, 15 δ", "spin": 3, "S²": 3.78, "highest_filled_level_eV": -4.11, "dipole_D": 0.26, "spin_in_other_methods": {"ωB97M-V": 1, "Hartree–Fock": 5}, "next_configuration_eV": 0.39, "starts_tried": 30}, {"distance_Å": 1.8, "screening": 0.000362, "electrons": "39 σ, 40 π, 14 δ", "spin": 3, "S²": 3.84, "highest_filled_level_eV": -3.96, "dipole_D": -1.2, "spin_in_other_methods": {"MP2": 1}, "next_configuration_eV": 0.28, "starts_tried": 25}, {"distance_Å": 2.0, "screening": 2.18e-05, "electrons": "39 σ, 40 π, 14 δ", "spin": 3, "S²": 3.93, "highest_filled_level_eV": -4.38, "dipole_D": -1.64, "spin_in_other_methods": {"MP2": 1}, "next_configuration_eV": 0.64, "starts_tried": 27}, {"distance_Å": 2.2, "screening": -0.000146, "electrons": "39 σ, 40 π, 14 δ", "spin": 3, "S²": 4.16, "highest_filled_level_eV": -4.64, "dipole_D": -1.81, "starts_tried": 26}, {"distance_Å": 2.4, "screening": -0.000221, "electrons": "39 σ, 40 π, 14 δ", "spin": 3, "S²": 4.52, "highest_filled_level_eV": -4.86, "dipole_D": -1.86, "starts_tried": 27}]}, "convergence_with_the_basis": [{"distance_Å": 0.5, "r²SCAN_eV": {"double_zeta": 3103.6, "triple_zeta": 3080.4, "quadruple_zeta": 3065.6}, "triple_over_quadruple_in_%": 0.5}, {"distance_Å": 1.0, "r²SCAN_eV": {"double_zeta": 242.0, "triple_zeta": 238.9, "quadruple_zeta": 237.5}, "triple_over_quadruple_in_%": 0.6}, {"distance_Å": 1.5, "r²SCAN_eV": {"double_zeta": 30.04, "triple_zeta": 29.57, "quadruple_zeta": 29.46}, "triple_over_quadruple_in_%": 0.4}, {"distance_Å": 1.8, "r²SCAN_eV": {"double_zeta": 6.303, "triple_zeta": 6.227, "quadruple_zeta": 6.203}, "triple_over_quadruple_in_%": 0.4}], "against_VASP": {"about": "How close VASP's PAW files can come. These are other runs than those above: r²SCAN without spin and with Fermi smearing of 0.3 eV, for the pair and its atoms, so that both codes treat spin and occupations alike. The values are free energies. VASP had its PBE-made files, a cubic box of 11 Å and the stated cutoff. Its error is against PySCF with all electrons, and includes those of its frozen cores, its overlapping spheres, its cutoff and its box, and that of PySCF's basis. The box's reached 3.5% in tests with Cs, at 3 eV. VASP's error is given as a percentage only where the all-electron repulsion is over 3 eV. A null is a run that didn't converge or finish, as VASP's may not where its spheres overlap far.", "values": [{"distance_Å": 1.0, "all_electrons_eV": 236.3, "VASP_eV": {"Tc and Sn at 400 eV": 55.6, "Tc_pv and Sn_d at 400 eV": 140.8, "Tc_sv_GW and Sn_sv_GW at 900 eV": 270.6}, "error_in_%": {"Tc and Sn at 400 eV": -76.5, "Tc_pv and Sn_d at 400 eV": -40.4, "Tc_sv_GW and Sn_sv_GW at 900 eV": 14.5}}, {"distance_Å": 1.1, "all_electrons_eV": 154.5, "VASP_eV": {"Tc and Sn at 400 eV": 40.22, "Tc_pv and Sn_d at 400 eV": 88.28, "Tc_sv_GW and Sn_sv_GW at 900 eV": 166.4}, "error_in_%": {"Tc and Sn at 400 eV": -74.0, "Tc_pv and Sn_d at 400 eV": -42.9, "Tc_sv_GW and Sn_sv_GW at 900 eV": 7.7}}, {"distance_Å": 1.2, "all_electrons_eV": 101.2, "VASP_eV": {"Tc and Sn at 400 eV": 28.84, "Tc_pv and Sn_d at 400 eV": 57.35, "Tc_sv_GW and Sn_sv_GW at 900 eV": 104.8}, "error_in_%": {"Tc and Sn at 400 eV": -71.5, "Tc_pv and Sn_d at 400 eV": -43.3, "Tc_sv_GW and Sn_sv_GW at 900 eV": 3.5}}, {"distance_Å": 1.3, "all_electrons_eV": 65.97, "VASP_eV": {"Tc and Sn at 400 eV": 20.32, "Tc_pv and Sn_d at 400 eV": 38.93, "Tc_sv_GW and Sn_sv_GW at 900 eV": 67.18}, "error_in_%": {"Tc and Sn at 400 eV": -69.2, "Tc_pv and Sn_d at 400 eV": -41.0, "Tc_sv_GW and Sn_sv_GW at 900 eV": 1.8}}, {"distance_Å": 1.4, "all_electrons_eV": 42.62, "VASP_eV": {"Tc and Sn at 400 eV": 14.15, "Tc_pv and Sn_d at 400 eV": 27.04, "Tc_sv_GW and Sn_sv_GW at 900 eV": 43.06}, "error_in_%": {"Tc and Sn at 400 eV": -66.8, "Tc_pv and Sn_d at 400 eV": -36.6, "Tc_sv_GW and Sn_sv_GW at 900 eV": 1.0}}, {"distance_Å": 1.5, "all_electrons_eV": 26.98, "VASP_eV": {"Tc and Sn at 400 eV": 9.675, "Tc_pv and Sn_d at 400 eV": 18.65, "Tc_sv_GW and Sn_sv_GW at 900 eV": 27.12}, "error_in_%": {"Tc and Sn at 400 eV": -64.1, "Tc_pv and Sn_d at 400 eV": -30.9, "Tc_sv_GW and Sn_sv_GW at 900 eV": 0.5}}, {"distance_Å": 1.6, "all_electrons_eV": 16.35, "VASP_eV": {"Tc and Sn at 400 eV": 6.286, "Tc_pv and Sn_d at 400 eV": 12.38, "Tc_sv_GW and Sn_sv_GW at 900 eV": 16.37}, "error_in_%": {"Tc and Sn at 400 eV": -61.5, "Tc_pv and Sn_d at 400 eV": -24.3, "Tc_sv_GW and Sn_sv_GW at 900 eV": 0.2}}, {"distance_Å": 1.8, "all_electrons_eV": 4.143, "VASP_eV": {"Tc and Sn at 400 eV": 1.222, "Tc_pv and Sn_d at 400 eV": 3.639, "Tc_sv_GW and Sn_sv_GW at 900 eV": 4.129}, "error_in_%": {"Tc and Sn at 400 eV": -70.5, "Tc_pv and Sn_d at 400 eV": -12.1, "Tc_sv_GW and Sn_sv_GW at 900 eV": -0.3}}, {"distance_Å": 2.0, "all_electrons_eV": -1.27, "VASP_eV": {"Tc and Sn at 400 eV": -2.031, "Tc_pv and Sn_d at 400 eV": -1.267, "Tc_sv_GW and Sn_sv_GW at 900 eV": -1.278}}, {"distance_Å": 2.2, "all_electrons_eV": -3.358, "VASP_eV": {"Tc and Sn at 400 eV": -3.549, "Tc_pv and Sn_d at 400 eV": -3.343, "Tc_sv_GW and Sn_sv_GW at 900 eV": -3.357}}, {"distance_Å": 2.4, "all_electrons_eV": -3.878, "VASP_eV": {"Tc and Sn at 400 eV": -3.925, "Tc_pv and Sn_d at 400 eV": -3.867, "Tc_sv_GW and Sn_sv_GW at 900 eV": -3.87}}]}, "notes_on_the_results": {"doubts": ["r²SCAN's lowest free Tc atom has a hybrid of s and dz², where Hartree–Fock's and CCSD(T)'s is d⁵s². So their curves end in unlike atoms, and r²SCAN's last few eV are less sure, as are the formulas' errors against them.", "At 1.4, 2 Å a coupled-cluster amplitude is over 0.25, so one determinant describes the pair poorly, and MP2 and CCSD(T) are less sure there."]}, "run_times": ["a free atom's levels in PySCF, in r²SCAN and then Hartree–Fock, to choose its frozen core, 2 runs (1 atoms): 6 to 9 s each on 16 vCPUs (AMD EPYC).", "all-electron runs of a free atom in PySCF: a search of its configurations in r²SCAN, and then LDA, PBE0, ωB97M-V, Hartree–Fock, MP2 and CCSD(T), 2 runs (1 atoms): 31 to 136 s each on 16 vCPUs (AMD EPYC).", "all-electron runs of the pair at each distance in PySCF: a search of its configurations in r²SCAN, and then LDA, PBE0, ωB97M-V, Hartree–Fock, MP2 and CCSD(T) (2 atoms): 5,328 s on 32 vCPUs (AMD EPYC).", "a search of the pair's configurations, in all-electron Hartree–Fock in PySCF (2 atoms): 4,061 s on 16 vCPUs (AMD EPYC).", "all-electron runs of a free atom in PySCF, from each high-spin filling of its s and d orbitals: r²SCAN, LDA, PBE0, ωB97M-V, Hartree–Fock, MP2 and CCSD(T) (1 atoms): 411 s on 16 vCPUs (AMD EPYC).", "all-electron runs of the pair in PySCF, in each method, from its free atoms' Hartree–Fock orbitals (2 atoms): 1,302 s on 16 vCPUs (AMD EPYC).", "all-electron r²SCAN single points without spin in PySCF, of the pair and its atoms (2 atoms): 285 s on 16 vCPUs (AMD EPYC)."]}